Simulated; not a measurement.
{"title": "The binding of Al–S pairs in Cu", "host": {"structure": "face-centred cubic", "space_group": "Fm-3m (225)", "sites_in_the_supercell": 108, "its_shortest_side_Å": 10.7}, "method": "Plane-wave PAW DFT in VASP 6.6.1, at 0 K and with no zero-point energy, in one periodic supercell of the ideal crystal. The learned potential PET-MAD proposed starts, and r²SCAN relaxed them. PBEsol and RPBE are single points on those structures, scaled to each one's own volume, and might themselves prefer others. All three share r²SCAN's corrections for a denser k-mesh and for elastic images. Relaxations were at a fixed lattice, at 420 eV on a 2×2×2 shifted mesh. The pairs' began shaken, and any symmetry that they nearly ended with was then made exact. The guests' values are from final single points at 500 eV, on a 4×4×4 shifted mesh, with Gaussian smearing of 0.2 eV extrapolated to none. The denser mesh is 6×6×6 shifted, with r²SCAN's density held, so VASP warns of its stress and forces, which aren't used. The potential relaxed 16 placings of the pair, and r²SCAN 4 of those: the nearest few, and the potential's lowest. So a lower form, or a bound one further apart, can have been missed. Sites are compared without the correction for images, with a replaced atom going to the bulk. No run with a guest had spin.", "definitions": "A binding energy is the total energy of the two lone guests' cells, less that of the pair's cell and the perfect one, so it's positive where they attract. It's corrected for each cell's elastic energy with its periodic images, by point dipoles in an anisotropic continuum, from r²SCAN's stresses and stiffness in all three methods. Each guest is on the site that r²SCAN found lowest for it alone, of those listed as tried, and may shift in a pair. Only the lowest place of each sort is given, and another, such as a second kind of void, can lie within 0.03 eV. The host lacks only the atoms that the guests replace. No further vacancy, antisite or third guest takes part, and nothing precipitates, though any of those may lie far lower. Spins are collinear, with no spin–orbit coupling. A relaxation volume is that by which the free crystal would swell, and a moment is that in the atom's own sphere. A guest's neighbours are the host's atoms up to 0.35 Å beyond its nearest. A lone guest's offset of under 0.1 Å from its site may only be left from a shaken start.", "lab_check": "Pairs of two substitutional guests narrowly missed one of our marks against measurements. For five first-neighbour pairs of In in Cu and Ag, measured by perturbed angular correlation (tabulated by Baumvol et al., Phys. Rev. B 22, 5115), r²SCAN's mean error is 0.032 eV, or 29% of their mean binding, where the mark was 30%. But its mean error in their differences is 78% of the mean difference, where the mark was 70%. The sign is right in those five, and in five of six others of In in Ag (measured by Sternik and Królas). The sixth, In–Mn, attracts in the lab, while r²SCAN finds next to no binding. No other host, and no non-metal guest, was checked.", "known_errors": "The cell's size is probably the largest error. Going from 108 to 256 atoms moved r²SCAN's binding energy of the closest pair by 0.004 eV (2%) for Al–Al in Cu and 0.005 (10%) for Cu–Cu in Al, but by 0.08 (48%) for Ti–O in Al, whose greatest fell by 0.06 (60%). So one of under about 0.1 eV may be the cell's, even where the methods agree. Relaxing at the coarser settings can leave 0.02 eV, which is 20% of a weak binding of 0.1 eV. In five cases, denser meshes moved r²SCAN's by up to 0.024 eV (at most 14% of a case's largest), and the other two methods', with the shared correction, by up to 0.04 (at most 42%). In two, a higher cutoff with harder datasets moved them by up to 0.008 eV (5%). Those tests moved a lone guest's relaxation volume by up to 1.3 Å³ (20%). A harder search with the same potential, from another seed, found no lower pair in 6 of 6 cases. All these tests were in Al or Cu, but for one of the self-consistent mesh in Mo. Halving the smearing moves a binding energy by 0.005 eV on average (5% of a weak one), and by up to 0.025. No second code has repeated these values.", "host's_volume_per_atom_Å³": {"r²SCAN": 11.39, "PBEsol": 11.31, "RPBE": 12.41}, "lone_guests_in_r²SCAN": {"Al": {"site": "in place of Cu", "neighbours_Å": "12 Cu at 2.54", "off_its_site_Å": 0.0, "Bader_charge": 1.76, "relaxation_volume_Å³": 2.5, "principal_elastic_dipoles_eV": [2.5, 2.5, 2.5]}, "S": {"site": "in place of Cu", "other_sites_tried_eV_above_it": {"between the sites": 2.01}, "neighbours_Å": "2 Cu at 2.53, 1 Cu at 2.54, 2 Cu at 2.55, 2 Cu at 2.56, 2 Cu at 2.58, 1 Cu at 2.59, 2 Cu at 2.60", "off_its_site_Å": 0.05, "Bader_charge": -0.75, "relaxation_volume_Å³": 4.1, "principal_elastic_dipoles_eV": [4.2, 4.2, 4.2]}}, "pairs": [{"distance_Å": 2.83, "binding_energy_eV": {"r²SCAN": -0.112, "PBEsol": -0.074, "RPBE": -0.039}, "of_which_the_corrections_eV": {"for_images": 0.007, "to_the_densest_mesh": 0.022}, "r²SCAN": {"their_sites'_distance_Å": 2.53, "shared_neighbours": 4, "change_in_relaxation_volume_Å³": 0.7, "host's_largest_move_Å": 0.08, "Al": {"neighbours_Å": "1 Cu at 2.51, 4 Cu at 2.52, 2 Cu at 2.54, 4 Cu at 2.58", "off_its_site_Å": 0.06, "Bader_charge": 1.69}, "S": {"neighbours_Å": "1 Cu at 2.37, 4 Cu at 2.46, 2 Cu at 2.58, 4 Cu at 2.71", "off_its_site_Å": 0.24, "Bader_charge": -0.8}}}, {"distance_Å": 3.72, "binding_energy_eV": {"r²SCAN": -0.024, "PBEsol": -0.024, "RPBE": 0.01}, "of_which_the_corrections_eV": {"for_images": 0.004, "to_the_densest_mesh": 0.02}, "r²SCAN": {"their_sites'_distance_Å": 3.57, "shared_neighbours": 4, "host's_largest_move_Å": 0.05, "Al": {"neighbours_Å": "4 Cu at 2.53, 4 Cu at 2.55, 4 Cu at 2.56", "off_its_site_Å": 0.04, "Bader_charge": 1.73}, "S": {"neighbours_Å": "4 Cu at 2.50, 4 Cu at 2.57, 4 Cu at 2.64", "off_its_site_Å": 0.11, "Bader_charge": -0.75}}}, {"distance_Å": 4.42, "binding_energy_eV": {"r²SCAN": -0.012, "PBEsol": -0.007, "RPBE": 0.01}, "of_which_the_corrections_eV": {"for_images": 0.004, "to_the_densest_mesh": 0.013}, "r²SCAN": {"their_sites'_distance_Å": 4.37, "shared_neighbours": 2, "host's_largest_move_Å": 0.04, "Al": {"neighbours_Å": "3 Cu at 2.53, 4 Cu at 2.54, 4 Cu at 2.55, 1 Cu at 2.56", "off_its_site_Å": 0.02, "Bader_charge": 1.76}, "S": {"neighbours_Å": "1 Cu at 2.53, 2 Cu at 2.55, 2 Cu at 2.56, 4 Cu at 2.57, 2 Cu at 2.58, 1 Cu at 2.60", "off_its_site_Å": 0.03, "Bader_charge": -0.75}}}, {"distance_Å": 5.13, "binding_energy_eV": {"r²SCAN": 0.014, "PBEsol": 0.015, "RPBE": 0.025}, "of_which_the_corrections_eV": {"for_images": 0.005, "to_the_densest_mesh": 0.01}, "r²SCAN": {"their_sites'_distance_Å": 5.05, "shared_neighbours": 1, "host's_largest_move_Å": 0.04, "Al": {"neighbours_Å": "2 Cu at 2.53, 6 Cu at 2.54, 4 Cu at 2.55", "off_its_site_Å": 0.02, "Bader_charge": 1.77}, "S": {"neighbours_Å": "1 Cu at 2.51, 2 Cu at 2.52, 1 Cu at 2.53, 2 Cu at 2.55, 2 Cu at 2.58, 2 Cu at 2.60, 2 Cu at 2.62", "off_its_site_Å": 0.07, "Bader_charge": -0.76}}}], "greatest_binding_energy_of_these_eV": {"r²SCAN": 0.014, "PBEsol": 0.015, "RPBE": 0.025}, "the_methods'_agreement": {"the_closest_form": "repels in r²SCAN, PBEsol and RPBE", "each_method's_lowest_form": "is within 0.02 eV of no binding in r²SCAN and PBEsol; attracts in RPBE", "methods_that_prefer_another_form_than_r²SCAN's_by_over_0.02_eV": "none"}, "atoms_near_r²SCAN's_lowest_pair_Å": "Al 0.00 0.00 0.00; S 3.60 -3.65 0.00; Cu 5.40 -5.40 0.00; Cu 3.59 -5.40 1.82; Cu 3.59 -5.40 -1.82; Cu -1.79 1.79 0.00; Cu 1.79 -1.78 0.00; Cu 1.77 -5.40 0.00; Cu 1.80 1.79 0.00; Cu -1.78 -0.01 1.80; Cu 0.01 1.78 1.80; Cu -1.78 -0.01 -1.80; Cu 0.01 1.78 -1.80; Cu -1.79 -1.80 0.00; Cu 1.81 -0.01 1.80; Cu 1.81 -0.01 -1.80; Cu 0.01 -1.81 1.80; Cu 0.01 -1.81 -1.80; Cu 5.39 -3.58 1.82; Cu 5.39 -3.58 -1.82; Cu 1.77 -3.59 1.82; Cu 1.77 -3.59 -1.82; Cu 5.39 -1.77 0.00; Cu 3.59 -1.77 1.82; Cu 3.59 -1.77 -1.82", "run_times": ["a reference's energy against its size, by r²SCAN in VASP (1 atoms): 138 s on 32 vCPUs (AMD EPYC).", "a reference's energy against its size, by PBEsol in VASP (1 atoms): 50 s on 32 vCPUs (AMD EPYC).", "a reference's energy against its size, by RPBE in VASP (1 atoms): 55 s on 32 vCPUs (AMD EPYC).", "a relaxation by r²SCAN at the quick settings, in VASP, 11 runs (108 to 109 atoms): 539 to 5,120 s each on 32 vCPUs (AMD EPYC, Intel Xeon).", "the strained host, for its stiffness, by r²SCAN in VASP, 6 runs (1 atoms): 391 to 592 s each on 32 vCPUs (AMD EPYC).", "tests of the perfect cell for a distortion and a moment, by r²SCAN in VASP (108 atoms): 4,659 s on 32 vCPUs (AMD EPYC).", "a single point by r²SCAN at the final settings, and on a denser mesh with its density held, in VASP, 10 runs (108 to 109 atoms): 1,331 to 7,560 s each on 32 vCPUs (AMD EPYC, Intel Xeon).", "a search with the learned potential PET-MAD, 5 runs: 45 to 152 s each on 8 vCPUs (AMD EPYC, Intel Xeon).", "a single point by PBEsol at the final settings, in VASP, 7 runs (108 atoms): 366 to 1,810 s each on 32 vCPUs (AMD EPYC, Intel Xeon).", "a single point by RPBE at the final settings, in VASP, 7 runs (108 atoms): 449 to 3,473 s each on 32 vCPUs (AMD EPYC)."]}